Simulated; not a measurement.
{"formula": "Y4FeAl", "space_group": "C2/m", "property": "magnetic ground state among collinear orders", "method": {"name": "r²SCAN", "program": "dft", "known_error": "On metals of V to Ni other than oxides and halides in our tests, it told rightly whether a magnet has a net moment or is an antiferromagnet in 82 of 96, made strong magnets' net moments 14% too large on average, and gave moments to 13 of 22 that have no magnetic order. Its competing phases and elements may have used any of our builds. Put on one zero, their energies agreed within 0.13 meV per atom in nine of ten, but about one magnetic run in fifty ended in another state."}, "notes": ["The moments are spins alone, and a site's is that within a sphere whose radius is about 0.4 of its atom's shortest bond.", "A label such as Y1 counts that element's sites, in the structure's order.", "r²SCAN puts the magnetic metals Cr, Fe and Co too low in energy beside many of their compounds, so one that has been made can seem unstable, most of all where that element is among its competing phases.", "Plain r²SCAN's moments in the antiferromagnetic metals that we tested were about right where the measured ones are large, but 1 to 2 μB too high where those are about 2 μB or less. Plain r²SCAN also gives moments, small or large, to many metals that have no magnetic order."], "caution": "Some of these results are doubtful; see the notes after them.", "values": {"magnetic_order": "antiferromagnetic", "kind_of_order_is_decided_in_this_method": true, "net_moment_μB_per_formula_unit": 0.0, "site_moments_μB": {"Y1": [0.2, -0.2], "Y3": [0.24, -0.24], "Y4": [0.19, -0.19], "Y2": [0.18, -0.18], "Fe": [2.26, -2.26]}, "list_of_orders": [{"order": "the ground state's order (spins opposed in none of the Fe–Fe pairs at 2.18 Å, none at 3.43 Å, none at 7.66 Å and all at 8.29 Å)", "energy_meV_per_magnetic_atom": -20}, {"order": "spins opposed in none of the Fe–Fe pairs at 2.18 Å, all at 3.43 Å, none at 7.66 Å and half at 8.29 Å", "energy_meV_per_magnetic_atom": -14.9}, {"order": "spins opposed in none of the Fe–Fe pairs at 2.18 Å, none at 3.43 Å, all at 7.66 Å and none at 8.29 Å", "energy_meV_per_magnetic_atom": -9.2}, {"order": "spins opposed in none of the Fe–Fe pairs at 2.18 Å, all at 3.43 Å, all at 7.66 Å and half at 8.29 Å", "energy_meV_per_magnetic_atom": -4.3}, {"order": "parallel spins, with some smaller moments reversed", "energy_meV_per_magnetic_atom": 0}, {"order": "spins opposed in all of the Fe–Fe pairs at 2.18 Å, none at 3.43 Å, all at 7.66 Å and half at 8.29 Å", "energy_meV_per_magnetic_atom": 42}]}, "structure": {"cell": {"a": 16.527, "b": 5.607, "c": 7.661, "beta": 117.25}, "sites": [["Y", "4i", 0.0198, 0, 0.7257], ["Y", "4i", 0.1672, 0, 0.2163], ["Y", "4i", 0.3485, 0, 0.0833], ["Y", "4i", 0.384, 0, 0.5899], ["Fe", "4g", 0, 0.3055, 0], ["Al", "4i", 0.1915, 0, 0.6531]], "relaxed_in": "r²SCAN", "starting_structure": "a calculated one from the Alexandria database"}, "ground_state": {"method": "r²SCAN", "program": "dft", "energy_above_hull_meV_per_atom": 87}, "notes_on_the_results": {"notes": ["By their coarse meshes of k-points, the list's energies can be several meV off.", "The crystal's relaxation began in space group C2/c with 12 atoms in the primitive cell, and didn't keep that symmetry.", "Spins are parallel out to 7.97 Å, and opposed in all of the Fe–Fe pairs at 8.29 Å and in all at 8.33 Å. The spins form alternating (100) layers, 7.3 Å apart.", "This is the lowest state found from 31 collinear starts. The list's distances and energies, per Fe, are from rougher runs with fewer k-points, on one structure close to the final one. With the two compared states relaxed and with the full k-points, this state lies 15.5 meV per Fe below parallel spins. The list leaves out further states, from −4.2 up.", "Parallel spins gain 162 meV per Fe by a distortion that changes the crystal's symmetry, to which an opposed order led, and the comparison allows for that."]}}